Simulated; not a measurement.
{"formula": "Zn3SeS2", "space_group": "Cc", "property": "point defect", "of": {"defect": "Se on S's site", "site": ["S", "4a", 0.3857, 0.2524, 0.6301]}, "method": {"name": "HSE06 supercell at one k-point, with the atoms held where r²SCAN left them after a search in PBEsol, and corrected for its size", "program": "VASP 6.6.1, with our DFT code for the band gap and the permittivities, and pydefect 0.10.1 for the correction", "known_error": "This sort of defect wasn't checked systematically, but donors' levels deeper than 0.1 eV were 0.3 eV from measured ones on average, and anion vacancies' 0.5 eV."}, "notes": ["VASP then ran HSE06 on one of the defect's structures and on the perfect cell, with the atoms held. Those are the states that were stable in r²SCAN or might become so, and the hybrid hasn't tested any other charge. The valence-band top is the perfect cell's highest level, moved by r²SCAN's step from its k-point to the true top, and the gap of 3.0 eV is HSE06's by our DFT code.", "An electron that might trap itself beside it wasn't sought. Only the nearest neighbours are listed, so longer bonds may be left out.", "The remaining notes are on the crystal's structure and ground state.", "The gap in r²SCAN is typically 20 to 30% too narrow, by our tests."], "caution": "Some of these results are doubtful; see the notes after them.", "values": {"host_band_gap_eV": 2.98, "stable_charges": [0], "transition_levels": []}, "structure": {"cell": {"a": 6.712, "b": 11.63, "c": 6.71, "beta": 109.46}, "sites": [["Zn", "4a", 0, 0.0828, 0], ["Zn", "4a", 0.0152, 0.2437, 0.5009], ["Zn", "4a", 0.0183, 0.4102, 0.0132], ["Se", "4a", 0.386, 0.0848, 0.1288], ["S", "4a", 0.3857, 0.2524, 0.6301], ["S", "4a", 0.3865, 0.417, 0.1297]], "relaxed_in": "r²SCAN", "starting_structure": "a calculated one from the Alexandria database"}, "ground_state": {"method": "r²SCAN", "program": "our DFT code", "energy_above_hull_meV_per_atom": 6, "magnetic_order": "none"}, "notes_on_the_results": {"notes": ["Charges from +2 to −2 were calculated, in a supercell of 48 atoms whose images lie 10.3 Å apart. There, at one mean-value k-point, away from Γ, VASP relaxed 17 defect structures with PBEsol, and then, with r²SCAN, the best at each charge that the defect held. A relaxation stops, often at its first step in the second functional, once it is predicted to gain under 4 meV more in the first or 8 meV in the second, and that gain is counted. One that runs out of steps may have up to 50 meV left. The size correction (after Kumagai and Oba) uses a static permittivity of 8.9. Of two sites it is on the one that is lowest at a charge of 0, by 0.00 eV in PBEsol. Its other charges were started only there, and on another site its levels may differ.", "The defect is neutral at every Fermi level, with no level found in the gap. No positive state was found to be stable in the gap. No negative state was found to be stable in the gap.", "Counting from the valence-band top, the study from r²SCAN's energies, in the same gap, has no level in the gap.", "At a charge of 0, it has 4 Zn at 2.43 Å, where S had 4 Zn at 2.34 Å.", "HSE06 often makes so wide a gap too narrow, by a few tenths of an eV or, in the widest, by over 2 eV, so levels may lie further from one edge or both than is given, and one just inside the true gap may be missed."]}, "run_times": {"this_property": ["Our DFT code, r²SCAN single point (12 atoms, 36 k-points): 7 s on 4 vCPUs (Intel Xeon 6975P-C).", "Our DFT code, HSE06 single point with band energies (12 atoms, 36 k-points, bands at 1 k-point): 80 s on 16 vCPUs (AMD EPYC).", "Our DFT code, r²SCAN single point with band energies (12 atoms, 100 k-points, bands at 4 k-points): 27 s on 4 vCPUs (AMD EPYC).", "Our DFT code, r²SCAN DFPT Γ-point phonons, permittivity and Born charges with their ground state (12 atoms, 4×4×4 k-mesh, further k-points of its own for the field's response): 79 s on 16 vCPUs (AMD EPYC).", "pydefect, finite-size charge corrections, 14 runs: 2 to 3 s each on 4 vCPUs (Intel Xeon), summing to 29 s.", "Its runs, timed or not, include those on the perfect crystal, and the semilocal search for the defect's structures."]}}